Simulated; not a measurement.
{"formula": "Sr2Mg16Ag", "space_group": "R3m", "property": "orbital make-up of the electronic states", "method": {"name": "r²SCAN, with Löwdin's projections of the states", "program": "our DFT code", "known_error": "In our tests on 61 crystals, our DFT code and VASP agreed within 0.05 eV on a centre and 1 point on a share nine times in ten, but another choice of orbitals often changes a share by 10 to 60% of itself, and typically moves a centre by 0.1 eV, or by 0.3 for an early metal's d and 0.7 for a metal's p."}, "notes": ["Our DFT code projects the states on free atoms' orbitals, made orthogonal by Löwdin's method, and our own script averages over energy, so counts and shares are approximate.", "A shell's centre is the mean energy of the middle 80% of its filled states, over all its element's atoms, and its marks are the means around their 10% and 90% points. Its count includes its share of the bonds, so a formally empty shell has one too.", "Energies are from the Fermi level, and states are counted down to −12 eV. A shell may have gaps between its marks, so its centre is a mean and needn't be a level. Weight in a distant band can pull a mark far out, and the centre too.", "Densities of states are of both spins, and are converged to about 5%, except beside narrow peaks and in dips. Those at the Fermi level are averaged over about 0.1 eV, so beside a steep edge they take in its tail.", "The empty d shell of Sr is projected on for the shares, and not for the counts.", "The d shell of Sr is wide enough to take in part of the neighbours' states, so its weight at the Fermi level can be too high."], "caution": "Some of these results are doubtful; see the notes after them.", "structure": {"cell": {"a": 10.418, "c": 15.288}, "sites": [["Sr", "3a", 0, 0, 0], ["Sr", "3a", 0, 0, 0.3289], ["Mg", "3a", 0, 0, 0.5788], ["Mg", "9b", 0.1657, 0.8343, 0.8442], ["Mg", "9b", 0.1666, 0.8334, 0.1517], ["Mg", "9b", 0.1707, 0.8293, 0.4982], ["Mg", "18c", 0.0379, 0.3714, 0.332], ["Ag", "3a", 0, 0, 0.7679]], "relaxed_in": "r²SCAN", "starting_structure": "a calculated one from the Alexandria database"}, "values": {"filled_shells": {"Ag 4d": {"electrons_per_atom": 9.9, "centre_eV": -4.82, "lower_mark_eV": -5.0, "upper_mark_eV": -4.3}}, "states_at_the_fermi_level_per_eV_per_atom": 0.47, "mean_states_per_eV_per_atom_in_ranges_from_the_fermi_level": {"−1.5 to 0 eV": 0.45, "−0.3 to 0 eV": 0.47, "0 to 0.3 eV": 0.44, "0 to 1.5 eV": 0.38}, "shares_at_the_fermi_level_percent": {"Sr 4d": 26, "the rest": 73}, "states_at_the_fermi_level_per_eV_per_atom_of_its_element": {"Sr 4d": 1.17, "Ag 4d": 0.027}}, "ground_state": {"method": "r²SCAN", "program": "our DFT code", "energy_above_hull_meV_per_atom": 26, "magnetic_order": "none"}, "notes_on_the_results": {"notes": ["Within 1.5 eV of the Fermi level the density of states, per eV and atom and averaged over about 0.1 eV, is highest (0.52) at the upper end of that range. Within 1.5 eV of the Fermi level it is lowest (0.26) at +0.80 eV.", "The rest of the states lies in shells that aren't named, such as most elements' outer s, or in no orbital, as between the atoms. At the Fermi level it is so large that the named shells are a poor description. Most metals' empty p shells aren't projected on, so their neighbours' counts and shares take in part of that weight."]}, "run_times": {"this_property": ["Our DFT code, r²SCAN single point with density of states, 2 runs (19 atoms, 5×5×5 k-mesh, 9×9×9 k-mesh for the density of states): 52 to 72 s each on 16 vCPUs (AMD EPYC).", "Of these, the runs added for the analysis of the shells (methods run: r²SCAN) used 14 vCPU-minutes.", "Of these, the runs added for the analysis of the Fermi level (methods run: r²SCAN) used 19 vCPU-minutes.", "A calculation may also rest on runs that weren't added for it."]}}